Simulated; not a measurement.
{"formula": "Ca2BiVO6", "space_group": "Cmc2_1", "property": "point defect", "of": {"defect": "Bi on Ca's site"}, "method": {"name": "DD-RSH-CAM supercell at one k-point, with the atoms held where r²SCAN left them after a search in PBEsol, and corrected for its size", "program": "Our DFT code for the hybrid's energies, with VASP 6.6.1 for the search and the defect's orbitals, our DFT code for the band gap and the permittivities, and pydefect 0.10.1 for the correction", "known_error": "This sort of defect wasn't checked systematically, but donors' levels deeper than 0.1 eV were 0.4 eV from measured ones on average, and anion vacancies' 0.2 eV. Those checks against measurement, and any on this hybrid's levels in the notes, took its energies from VASP, and weren't repeated with our DFT code's, which are used here."}, "notes": ["Charges from +3 to −1 were calculated, in a supercell of 80 atoms whose images lie 10.5 Å apart. There, at one mean-value k-point, away from Γ, VASP relaxed 18 defect structures with PBEsol, and then, with r²SCAN, the best at each charge that the defect held. A relaxation stops, often at its first step in the second functional, once it is predicted to gain under 4 meV more in the first or 8 meV in the second, and that gain is counted. One that runs out of steps may have up to 50 meV left. The size correction (after Kumagai and Oba) uses a static permittivity of 9.9 to 15.7 by axis.", "Only the nearest neighbours are listed, so longer bonds may be left out."], "caution": "Some of these results are doubtful; see the notes after them.", "values": {"host_band_gap_eV": 5.47, "stable_charges": [1, 0, -1], "transition_levels": [{"charges": "+1/0", "above_valence_band_eV": 2.91, "below_conduction_band_eV": 2.56}, {"charges": "0/-1", "above_valence_band_eV": 5.33, "below_conduction_band_eV": 0.15}]}, "structure": {"cell": {"a": 8.877, "b": 11.937, "c": 5.545}, "sites": [["Ca", "8b", 0.1965, 0.1064, 0], ["Bi", "4a", 0, 0.4099, 0.0139], ["V", "4a", 0, 0.1836, 0.4523], ["O", "4a", 0, 0.0534, 0.3216], ["O", "4a", 0, 0.1825, 0.7621], ["O", "8b", 0.1525, 0.496, 0.7532], ["O", "8b", 0.1559, 0.2475, 0.3343]], "relaxed_in": "r²SCAN", "starting_structure": "a calculated one from the Materials Project"}, "ground_state": {"method": "r²SCAN", "program": "our DFT code", "energy_above_hull_meV_per_atom": 0, "magnetic_order": "none"}, "notes_on_the_results": {"notes": ["VASP then ran DD-RSH-CAM on three of the defect's structures and on the perfect cell, with the atoms held. Those are the states that were stable in r²SCAN or might become so, and the hybrid hasn't tested any other charge. The valence-band top is the perfect cell's highest level, moved by r²SCAN's step from its k-point to the true top, and the gap of 5.5 eV is DD-RSH-CAM's by our DFT code. These values leave out spin–orbit coupling, which hardly changes the ground state's gap. DD-RSH-CAM's share of exact exchange falls from 100% at short range to 26% at long range, which is the inverse of the crystal's electronic permittivity, and is half way between at 0.4 Å. Where a band edge is made of d levels whose shell isn't full, DD-RSH-CAM's gap can be far too wide: by 1 to 3 eV in the monoxides from MnO to NiO (Liu et al., 2020, J. Phys.: Condens. Matter 32, 015502). In our tests it is 0.7 eV too wide in TiO₂, whose shell is empty, and in LiCoO₂, whose cobalt has no moment, it is 6.5 eV where HSE06 gives 4.2. Our DFT code then ran each of VASP's DD-RSH-CAM supercells again, with its own PAW files, starting from VASP's spins, and sought no other spin. The hybrid's energies and forces, the potentials for its size corrections and the perfect cell's levels are all our DFT code's. VASP's runs give only the shapes and heights of the defect's orbitals, which decide whether a state counts, and the atoms' shares of the spin.", "As the Fermi level rises through the gap, the defect's charge goes from +1 to 0, then −1. (+1/0) lies 2.91 eV above the valence-band top and 2.56 eV below the conduction-band bottom. (0/−1) lies 5.33 eV above the valence-band top and 0.15 eV below the conduction-band bottom.", "Counting from the valence-band top, the study from r²SCAN's energies, in HSE06's gap of 4.2 eV, has (+1/0) at 3.05 eV; (0/−1) at 3.80 eV. That puts (+1/0) 1.15 eV and (0/−1) 0.40 eV below HSE06's conduction-band bottom.", "At a charge of +1, it has 7 O at 2.20 to 2.66 Å, where Ca had 7 O at 2.29 to 2.77 Å. At a charge of 0, with one unpaired electron and 96% of the atoms' spin on one V, it has 6 O at 2.20 to 2.76 Å, where Ca had 7 O at 2.29 to 2.77 Å (of which 1 O is now 2.85 Å away). At a charge of −1, it has 4 O at 2.26 to 2.56 Å, where Ca had 7 O at 2.29 to 2.77 Å (of which 3 O are now 2.94 to 3.25 Å away), and lies 0.9 Å off the site.", "At a charge of 0, DD-RSH-CAM leaves a force of 1.9 eV/Å, net of any in the perfect cell, on an atom, so that state might gain up to some tenths of an eV by relaxing.", "In the study in r²SCAN, the last electron at a charge of −1 is bound hardly more deeply, if at all, than one that traps itself in the perfect crystal, which gains 0.94 eV with its self-interaction avoided. So it may belong or pass to the host, and that charge may not be stable.", "The remaining notes are on the crystal's structure and ground state.", "Without spin–orbit coupling, a wide gap in r²SCAN of an oxide of Bi is typically within about 10% of the measured edge of absorption."]}, "run_times": {"this_property": ["Our DFT code, r²SCAN DFPT permittivity and Born charges with their ground state (20 atoms, 36 k-points, further k-points of its own for the field's response): 95 s on 4 vCPUs (Intel Xeon Platinum 8175M).", "Our DFT code, RPA@r²SCAN dielectric matrix at one q-point with its ground state (20 atoms, 2 k-points, 1,226 empty bands, 150 eV screening cutoff): 18 s on 16 vCPUs (AMD EPYC).", "Our DFT code, DD-RSH-CAM single point (20 atoms, 36 k-points): 70 s on 16 vCPUs (AMD EPYC).", "Our DFT code, DD-RSH-CAM's screened stand-in single point with band energies (20 atoms, 36 k-points, bands at 4 k-points): 2.2 min on 16 vCPUs (AMD EPYC).", "Our DFT code, r²SCAN single point (20 atoms, 36 k-points): 10 s on 4 vCPUs (AMD EPYC 9R45).", "Our DFT code, HSE06 single point with band energies (20 atoms, 36 k-points, bands at 4 k-points): 1.8 min on 16 vCPUs (AMD EPYC).", "Our DFT code, r²SCAN single point with band energies (20 atoms, 64 k-points, bands at 4 k-points): 21 s on 4 vCPUs (Intel Xeon 6975P-C).", "Our DFT code, r²SCAN DFPT Γ-point phonons, permittivity and Born charges with their ground state (20 atoms, 36 k-points, further k-points of its own for the field's response): 6 s on one H100 GPU.", "pydefect, finite-size charge corrections, 21 runs: 2 to 4 s each on 4 vCPUs, summing to 54 s.", "Our DFT code, DD-RSH-CAM single point of a supercell, 4 runs (80 atoms, 1 k-point): from 4.7 min to 36 min (spin-polarised) on 4 vCPUs (Intel Xeon), summing to 67 min.", "Its runs, timed or not, include those on the perfect crystal, and the semilocal search for the defect's structures."]}}